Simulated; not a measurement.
{"formula": "Zr3SnC2", "space_group": "P6_3/mmc", "property": "orbital make-up of the electronic states", "method": {"name": "r²SCAN, with Löwdin's projections of the states", "program": "our DFT code", "known_error": "In our tests on 61 crystals, our DFT code and VASP agreed within 0.05 eV on a centre and 1 point on a share nine times in ten, but another choice of orbitals often changes a share by 10 to 60% of itself, and typically moves a centre by 0.1 eV, or by 0.3 for an early metal's d and 0.7 for a metal's p."}, "notes": ["Our DFT code projects the states on free atoms' orbitals, made orthogonal by Löwdin's method, and our own script averages over energy, so counts and shares are approximate.", "A shell's centre is the mean energy of the middle 80% of its filled states, over all its element's atoms, and its marks are the means around their 10% and 90% points. Its count includes its share of the bonds, so a formally empty shell has one too.", "Energies are from the Fermi level, and states are counted down to −17 eV. A shell may have gaps between its marks, so its centre is a mean and needn't be a level. Weight in a distant band can pull a mark far out, and the centre too.", "Densities of states are of both spins, and are converged to about 5%, except beside narrow peaks and in dips. Those at the Fermi level are averaged over about 0.1 eV, so beside a steep edge they take in its tail.", "The rest of the states lies in shells that aren't named, such as most elements' outer s, or in no orbital, as between the atoms. Most metals' empty p shells aren't projected on, so their neighbours' counts and shares take in part of that weight.", "These states are calculated without spin–orbit coupling, which would split Sn 5p."], "structure": {"cell": {"a": 3.372, "c": 20.011}, "sites": [["Zr", "2a", 0, 0, 0], ["Zr", "4f", "1/3", "2/3", 0.1284], ["Sn", "2b", 0, 0, 0.25], ["C", "4f", "1/3", "2/3", 0.57]], "relaxed_in": "r²SCAN", "starting_structure": "a calculated one from the Open Quantum Materials Database"}, "values": {"filled_shells": {"Zr 4d": {"electrons_per_atom": 2.9, "centre_eV": null, "lower_mark_eV": null, "upper_mark_eV": -0.9}, "Sn 5s": {"electrons_per_atom": 1.5, "centre_eV": -7.67, "lower_mark_eV": -9.8, "upper_mark_eV": -3.8}, "Sn 5p": {"electrons_per_atom": 2.8, "centre_eV": -3.01, "lower_mark_eV": null, "upper_mark_eV": -1.4}, "C 2p": {"electrons_per_atom": 3.3, "centre_eV": -3.28, "lower_mark_eV": -4.7, "upper_mark_eV": -2.3}}, "states_at_the_fermi_level_per_eV_per_atom": 0.28, "mean_states_per_eV_per_atom_in_ranges_from_the_fermi_level": {"−1.5 to 0 eV": 0.23, "−0.3 to 0 eV": 0.25, "0 to 0.3 eV": 0.28, "0 to 1.5 eV": 0.41}, "shares_at_the_fermi_level_percent": {"Zr 4d": 77, "Sn 5p": 11, "C 2p": 7, "Sn 5s": 1, "the rest": 5}, "states_at_the_fermi_level_per_eV_per_atom_of_its_element": {"Zr 4d": 0.43, "Sn 5s": 0.018, "Sn 5p": 0.18, "C 2p": 0.059}}, "ground_state": {"method": "r²SCAN", "program": "our DFT code", "energy_above_hull_meV_per_atom": 0, "magnetic_order": "none"}, "notes_on_the_results": {"notes": ["Part of Zr 4d lies far down, among the s bands, which pull its lower mark down to −8.3 eV, and can pull its centre too, which comes out at −3.12 eV, so neither is given as a value.", "Part of Sn 5p lies far down, among the s bands, which pull its lower mark down to −6.8 eV, so that isn't given as a value.", "Within 1.5 eV of the Fermi level the density of states, per eV and atom and averaged over about 0.1 eV, is highest (0.54) at +0.80 eV. Within 1.5 eV of the Fermi level it is lowest (0.18) at −0.70 eV."]}, "run_times": {"this_property": ["Our DFT code, r²SCAN single point with density of states (12 atoms, 432 k-points, 1,936-point k-mesh for the density of states): 15 s on 16 vCPUs (AMD EPYC)."]}}